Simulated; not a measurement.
{"formula": "KSmPdO3", "space_group": "C2/m", "property": "large polarons", "method": {"name": "r²SCAN, by Fröhlich's model and Feynman's solution of it, from the band masses, the Born charges and the vibrations at Γ", "program": "our DFT code", "known_error": "In our tests on six simple semiconductors and halides, the electrons' coupling lay within 20% of the value that follows from measurements in five (listed by Devreese, arXiv:cond-mat/0004497) and was half of it in CuCl (whose measured phonon we took from memory), and holes, edges of d or f bands and compounds of Pb, Bi or Po weren't tested; none of those tests used our PAW files with 4f in the core."}, "notes": ["With 4f held in the core, the band edges are those of the other electrons, and the real crystal may have a 4f level between them.", "Masses are in electron masses, at the polar phonons' energy from each band edge, and α is the Fröhlich coupling. The model leaves out short-range forces, which can trap a carrier whatever its α.", "Here k is in the reciprocal vectors of the cell that is given.", "The remaining notes are on the crystal's structure and ground state.", "Sm is calculated as trivalent, with its 4f electrons held in the core, so their moment and levels are left out. Its PAW file is pslibrary's, regenerated with an added f projector that was set by agreement with VASP.", "Sm's empty 4f level may really lie below the conduction band, and narrow the gap."], "caution": "Some of these results are doubtful; see the notes after them.", "structure": {"cell": {"a": 13.119, "b": 3.922, "c": 7.361, "beta": 104.68}, "sites": [["K", "4i", 0.1433, 0, 0.0642], ["Sm", "4i", 0.1496, 0, 0.5774], ["Pd", "4i", 0.4933, 0, 0.7252], ["O", "4i", 0.0063, 0, 0.309], ["O", "4i", 0.3305, 0, 0.6325], ["O", "4i", 0.3474, 0, 0.2239]], "relaxed_in": "r²SCAN", "starting_structure": "a measured one from the Crystallography Open Database"}, "values": {"electron_frohlich_coupling": 2.65, "electron_polaron_binding_meV": 128, "electron_polaron_mass_m_e": null, "hole_frohlich_coupling": null, "hole_polaron_binding_meV": null, "hole_polaron_mass_m_e": null, "mean_longitudinal_polar_phonon_meV": 45}, "ground_state": {"method": "r²SCAN", "program": "our DFT code", "energy_above_hull_meV_per_atom": 0, "magnetic_order_without_4f_moments": "none"}, "notes_on_the_results": {"notes": ["ε∞ is 5.11 and ε₀ is 13.1, and 1/ε∞ − 1/ε₀, as a mean over directions, is 0.120. The longitudinal polar modes that screen most lie between 20 and 89 meV. One mean stands for them only roughly.", "Electrons, at the zone-boundary point k = (1, 0, 0): the conductivity mass is 0.53, and α uses ⟨√m⟩² = 1.5. Summed over the polar modes, α is 2.65, and with a mean phonon of 47 meV the length √(ħ/2mω) is 7.5 Å. The polaron is bound by 128 meV, and its mass is 1.7. With the band's anisotropy, the coupling adds to the polaron's mass, to first order, as α = 5.16 would in a round band. By direction and band, the masses run from about 0.17 to 20 or more, so one mass stands for them only roughly. The conductivity mass and the polaron's mass are unsure, since they depend on how the band is interpolated and averaged between the calculated directions. The band is no ellipsoid, and by a rough estimate its warping could change the polaron's mass by over a fifth. So the polaron's mass counts as no value.", "Holes, at the zone-boundary point k = (0.5, 0.5, 0): the conductivity mass is 2.7, and α uses ⟨√m⟩² = 5.9, over 2 bands. Summed over the polar modes, α is 5.23, and with a mean phonon of 47 meV the length √(ħ/2mω) is 3.7 Å. The polaron is bound by 269 meV, and its mass is 48. With the band's anisotropy, the coupling adds to the polaron's mass, to first order, as α = 9.42 would in a round band. The bands' mixing, which is left out, would make the polaron heavier. By direction and band, the masses run from about 0.68 to 210 or more, so one mass stands for them only roughly. The polaron's mass is unsure, since at so strong a coupling it rises steeply with any error in α, and the carrier may trap itself. None of these numbers for the holes counts as a value, since in some directions their band turns back short of the energy at which its mass is fitted, so that the fitted masses jump from one direction to the next.", "Each band within 0.12 eV of an edge is calculated out to 0.4 Å⁻¹ from it, and interpolated smoothly between the calculated directions. The conductivity mass is from the carriers' mean squared speed in those bands, by Boltzmann's weights. Their kT is set to two fifths of the phonons' energy, so that a parabolic band's current would be carried at that energy.", "For the coupling and the range of masses, a band is taken as a parabola in each direction, which understates α and the polaron's mass where it flattens further out. Where it doesn't reach the phonons' energy, the parabola is fitted where it comes nearest to that, and is rough. In the coupling, a split-off band counts by its Boltzmann factor at 300 K, or is left out if it's over 0.04 eV away and flat in some direction. A polaron's mass is the conductivity mass times the factor that Feynman's whole solution gives for the ellipsoid that best fits its band.", "With so narrow a calculated gap, ε∞ and a light band's mass can be far off, and the polarons' values with them.", "The remaining notes are on the crystal's structure and ground state.", "In our tests on compounds of Rh, Ir, Pd, Pt or Au with oxygen or a halogen, so narrow a gap in r²SCAN was typically 45 to 65% narrower than HSE06's, which may itself be too wide."]}, "run_times": {"this_property": ["Our DFT code, r²SCAN DFPT Γ-point phonons, permittivity and Born charges with their ground state (12 atoms, 128 k-points, 864-point k-mesh for the field's response in a reduced basis, 1,008-point k-mesh for the sum of the electric susceptibility): 14 min on 16 vCPUs (AMD EPYC).", "Our DFT code, r²SCAN single point with band energies, 2 runs (12 atoms, 128 k-points): 9 s (bands at 105 k-points) and 10 s (bands at 189 k-points) on 16 vCPUs (AMD EPYC).", "Our DFT code, r²SCAN single point with band energies (12 atoms, 128 k-points, bands at 359 k-points): 14 s on 16 vCPUs (Intel Xeon).", "Together these used 3.8 vCPU-hours."]}}